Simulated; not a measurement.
{"formula": "Tb3Os", "space_group": "Pnma", "property": "relaxed structure and formation energy", "method": {"name": "r²SCAN", "program": "our DFT code", "known_error": "On compounds of trivalent lanthanides with 4f in the core in our tests, it missed measured volumes by 1.5% and five formation enthalpies by 0.1 eV per atom on average. Its competing phases and elements may have used one too. Put on one zero, their energies agreed within 0.13 meV per atom in nine of ten, but about one magnetic run in fifty ended in another state."}, "notes": ["A learned potential took the relaxation's first steps, and DFT finished it. No distortion of lower symmetry was looked for, except any that an order of spins or orbitals brings, so the crystal may be unstable against one.", "The values with spin–orbit coupling rest on a further run, with no atom moved. All the others leave it out. In our tests on six compounds, our DFT code and VASP differed by 0.01 eV per atom on average in the coupling's effect on the formation energy. The coupling's change in the states at the Fermi level is from a coarse mesh of k-points, which in our tests left it up to 0.06 per eV per atom off.", "The hull is built from a list of measured and predicted phases of these elements, in the same method. Most of those were relaxed by a learned potential and then loosely by DFT, which in a few left the potential's cell as it was.", "The states at the Fermi level are averaged over about 0.1 eV.", "A label such as Tb1 counts that element's sites, in the structure's order.", "Our list of phases has no other structure of this formula, so none was compared.", "Tb is calculated as trivalent, with its 4f electrons held in the core, so their moment and levels are left out. Its PAW file is pslibrary's, regenerated with an added f projector that was set by agreement with VASP.", "Its values with spin–orbit coupling are our DFT code's without it, plus the changes that VASP finds in r²SCAN, since our DFT code can't add it with our PAW files that hold 4f electrons in the core."], "structure": {"cell": {"a": 7.369, "b": 9.093, "c": 6.367}, "sites": [["Tb", "4c", 0.043, 0.25, 0.1301], ["Tb", "8d", 0.1738, 0.0641, 0.67], ["Os", "4c", 0.3851, 0.25, 0.9635]], "relaxed_in": "r²SCAN", "before_relaxation": {"source": "a calculated one from the Materials Project", "space_group": "Pnma", "cell": {"a": 7.382, "b": 9.09, "c": 6.372}, "sites": [["Tb", "4c", 0.0425, 0.25, 0.129], ["Tb", "8d", 0.1732, 0.064, 0.6701], ["Os", "4c", 0.3849, 0.25, 0.9643]]}}, "values": {"formation_energy_eV_per_atom": -0.265, "energy_above_hull_meV_per_atom": 0, "band_gap_eV": 0.0, "states_at_fermi_level_per_eV_per_atom": null, "unenhanced_sommerfeld_coefficient_mJ_per_K2_per_mol_of_atoms": null, "density_g_per_cm3": 10.38, "volume_Å3_per_atom": 26.66, "magnetic_order_without_4f_moments": null, "formation_energy_with_spin_orbit_eV_per_atom": -0.278, "band_gap_with_spin_orbit_eV": 0.0, "states_at_fermi_level_with_spin_orbit_per_eV_per_atom": null, "dimensions_of_bonding": 3, "is_polar": false, "nearest_neighbours_Å": {"Tb–Os": 2.73}, "neighbours": {"Tb1": "2 Os at 2.73 and 2.84 Å (137° apart) and 8 Tb at 3.51 to 3.73 Å", "Tb2": "3 Os (1 at 2.85, 1 at 2.96 and 1 at 3.17 Å) and 10 Tb at 3.38 to 3.82 Å", "Os": "8 Tb at 2.73 to 3.17 Å"}, "lowest_mixture_of_other_formulas": [{"formula": "Tb5Os2", "space_group": "C2/c", "share_of_atoms": 0.875, "formation_energy_eV_per_atom": -0.282, "structure_is_by_analogy": true}, {"formula": "Tb", "share_of_atoms": 0.125}], "energy_above_that_mixture_meV_per_atom": -18}, "notes_on_the_results": {"notes": ["The formation energy is relative to hcp Tb (with weak ferromagnetic 5d moments in r²SCAN; another order or stacking of that metal may lie slightly lower) and hcp Os.", "The relaxed crystal is itself among the listed phases, one from the Materials Project, and the Materials Project or the COD lists a sample in its space group.", "Formation energies here have false steps from one lanthanide to the next. The energy above the hull mostly cancels these steps. These calculations overstate the lanthanides' contraction. In our r²SCAN tests against measured cells, insulators' volumes were typically 2% too large with Pr or Nd and 1 to 2% too small with Dy to Tm, against 0.5% too large with Y, La or Lu.", "No lower state came from starting with parallel spins.", "In r²SCAN the crystal came out without moments, but a metal with much Tb can have a lower state with weak 5d moments, as the element has. Its formation energy, and any height above the hull, would then be slightly too high."]}, "run_times": {"relaxation_and_ground_state": ["The learned potential PET-OMat, first guess at the structure, which DFT may not use (16 atoms): 11 s on 4 vCPUs (Intel Xeon).", "Our DFT code, r²SCAN single point, 2 runs (16 atoms): 18 s (72 k-points, light settings) and 33 s (24 k-points, spin-polarised) on 4 vCPUs (AMD EPYC).", "Our DFT code, r²SCAN single point, 3 runs (16 atoms): from 12 s to 18 s (both of those: 72 k-points, spin-polarised, light settings) on 16 vCPUs (AMD EPYC), summing to 47 s.", "Our DFT code, r²SCAN relaxation (16 atoms, 96 k-points, 5 steps): 21 s on 16 vCPUs (AMD EPYC).", "Our DFT code, r²SCAN single point with band energies (16 atoms, 120 k-points, bands at 120 k-points): 28 s on 16 vCPUs (AMD EPYC)."]}}